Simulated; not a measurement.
{"formula": "La2CoCuGa", "space_group": "P2_1/m", "property": "magnetic ground state among collinear orders", "method": {"name": "r²SCAN", "program": "dft", "known_error": "On metals of V to Ni other than oxides and halides in our tests, it told rightly whether a magnet has a net moment or is an antiferromagnet in 82 of 96, made strong magnets' net moments 14% too large on average, and gave moments to 13 of 22 that have no magnetic order. Its competing phases and elements may have used any of our builds. Put on one zero, their energies agreed within 0.13 meV per atom in nine of ten, but about one magnetic run in fifty ended in another state."}, "notes": ["The moments are spins alone, and a site's is that within a sphere whose radius is about 0.4 of its atom's shortest bond.", "A label such as La1 counts that element's sites, in the structure's order.", "r²SCAN puts the magnetic metals Cr, Fe and Co too low in energy beside many of their compounds, so one that has been made can seem unstable, most of all where that element is among its competing phases.", "Plain r²SCAN's moments in the antiferromagnetic metals that we tested were about right where the measured ones are large, but 1 to 2 μB too high where those are about 2 μB or less. Plain r²SCAN also gives moments, small or large, to many metals that have no magnetic order."], "caution": "Some of these results are doubtful; see the notes after them.", "values": {"magnetic_order": "antiferromagnetic", "kind_of_order_is_decided_in_this_method": true, "net_moment_μB_per_formula_unit": 0.0, "site_moments_μB": {"La1": [0.11, -0.11], "La2": [0.11, -0.11], "Co": [1.53, -1.53]}, "list_of_orders": [{"order": "spins opposed in none of the Co–Co pairs at 2.36 Å, all at 7.32 Å and none at 7.58 Å", "energy_meV_per_magnetic_atom": -4.0}, {"order": "the ground state's order (spins opposed in none of the Co–Co pairs at 2.36 Å, all at 7.32 Å and all at 7.58 Å)", "energy_meV_per_magnetic_atom": -3.9}, {"order": "spins opposed in none of the Co–Co pairs at 2.36 Å, none at 7.32 Å and all at 7.58 Å", "energy_meV_per_magnetic_atom": -1.7}, {"order": "parallel spins", "energy_meV_per_magnetic_atom": 0}, {"order": "spins opposed in all of the Co–Co pairs at 2.36 Å, none at 7.32 Å and none at 7.58 Å (0.8 μB on Co)", "energy_meV_per_magnetic_atom": 199}]}, "structure": {"cell": {"a": 7.951, "b": 4.244, "c": 7.374, "beta": 112.71}, "sites": [["La", "2e", 0.1619, 0.25, 0.379], ["La", "2e", 0.2857, 0.25, 0.9252], ["Co", "2e", 0.9352, 0.25, 0.9439], ["Cu", "2e", 0.5862, 0.25, 0.3474], ["Ga", "2e", 0.5864, 0.25, 0.7087]], "relaxed_in": "r²SCAN", "starting_structure": "a calculated one from the Alexandria database"}, "ground_state": {"method": "r²SCAN", "program": "dft", "energy_above_hull_meV_per_atom": 88}, "notes_on_the_results": {"notes": ["By their coarse meshes of k-points, the list's energies can be several meV off.", "Spins are parallel out to 6.45 Å, and opposed in all of the Co–Co pairs at 7.32 Å and in all at 7.37 Å. The spins form alternating (1 0 −1) layers, 6.4 Å apart.", "This is the lowest state found from 17 collinear starts. The list's distances and energies, per Co, are from rougher runs with fewer k-points, on the structure relaxed from parallel spins. With the full k-points, and relaxed only where that promised a gain, this state lies 4.5 meV per Co below parallel spins. Relaxing this order promised next to no gain, so its structure is the one to which the parallel start relaxed. The order that is lowest in the list has no final run to set against this one, so the pattern of the opposed spins is in doubt. The list leaves out further states, from +80 up."]}}